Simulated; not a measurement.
{"step": "Mo(CH2CHCH2)Cp(CO)2* + O* → Mo(CH2CHCH2)Cp(CO)* + CO2*", "abbreviations": {"Cp": "cyclopentadienyl, C5H5"}, "face": "Mo(111)", "about": "Part of a network of reactions for the thermal atomic layer deposition of Mo on itself. The slab was cut from the crystal at rev-vdW-DF2's lattice (a = 3.149 Å), and is 9.7 Å thick, with its lowest 50% of atoms held. In rev-vdW-DF2 its surface energy is 8% above that of the lowest face that was tried, (110). In rev-vdW-DF2's tests of this slab with Cl, CO and an adatom, a finer k-mesh than the energies' moved an energy of adsorption by up to 0.03 eV (1.5%), a wider cell (where the site was the same) by 0.010 eV (0.6%), and more held layers by 0.06 eV (3.7%), where the percentages are of those energies' mean size.", "method": "Plane-wave PAW DFT in our DFT code. rev-vdW-DF2 made the structures and vibrations, from starts that learned potentials proposed, and r²SCAN+rVV10, optB88-vdW and RPBE are single points on those structures. optB88-vdW is close kin to rev-vdW-DF2, so their agreement shows little, and RPBE has no dispersion, so it binds large fragments too weakly. A star marks what is adsorbed. Each fragment is alone in its cell on a clean face, where a film that grows is crowded and rough. Energies are electronic, with no zero-point energy unless they say so. The slab is Mo108, with its lowest 54 atoms held, in a cell of 1.55 nm² by 27.5 Å, with a dipole correction. Its k-mesh is 2×2 shifted for structures and 2×2 shifted for energies, which are extrapolated from a Gaussian smearing of 0.2 eV. Each energy had a search for lower electronic states. rev-vdW-DF2's also tested for a magnet, and the other methods have spin only where it found one. Wavenumbers are with the slab held still, so by the reduced mass the stretch of a bond to one of its atoms is too low, by up to about half where that atom is much the lighter. Reactants and products are each at their lowest found, and apart, from runs that aren't among those timed here. For a metal complex that any cycle doses, a whole silane, H2, O2, O3 and N2O, that is only among the forms in which it lands from the gas. Atoms count as bonded within 1.22 times the sum of their covalent radii plus 0.1 Å, and hollows of different stacking aren't told apart.", "search": "The learned potential PET-MAD began 36 scans and 80 guesses with the bonds half made, and refined the lowest, which it also tried at 24 other places. Another learned potential climbed from 32 copies of the lowest tops. A second search began from a low pose of Mo(CH2CHCH2)Cp(CO)2* that DFT had relaxed. DFT tried 1 of the lowest paths, and a lower one may exist. Moves between sites and conformers are taken to be faster than the step. One calculator jumped between all these structures, which is the likely cause of any warning on its trajectory's energy.", "known_errors": ["Against 15 barriers of small molecules on Ru, Rh, Ir and NiAl, derived from measurements (three are those of functionals that match molecular beams, one of them RPBE), the mean absolute error was 0.41 eV (46% of the mean size) in rev-vdW-DF2, 0.50 (55%) in r²SCAN+rVV10, 0.35 (39%) in optB88-vdW and 0.16 (18%) in RPBE. On average rev-vdW-DF2 put the 7 from the gas 0.56 eV (77%) too low, the 5 splittings on the surface 0.29 eV (31%) too low and the 3 recombinations 0.28 eV (22%) too high. In rev-vdW-DF2, 29 differences between them of over 0.2 eV (0.87 on average) were 58% off, and 86% had the right sign. So rev-vdW-DF2 missed our pass mark (0.2 eV and 25%, with differences under 50% off and 85% right in sign). RPBE met it. Trends between faces are barely tested. No measured case had a halogen, a precursor or a large ligand, or was on Mo or a silicide.", "In all 26 whole reactions that were checked against tabulated enthalpies (of metal halides, carbonyls and RuO₄), all four methods put the way from the gaseous precursor to the film too far uphill, by a mean 1.6 to 1.9 eV a molecule (47% to 57% of the mean size). Their spread doesn't show this error, and how it's shared among the steps is unknown.", "A random 162 steps were searched again on PET-MAD alone, about three times as hard and from another seed. In rev-vdW-DF2 its top was over 0.1 eV lower (about 14% of a typical barrier) in 24, and that much higher in 11. Only 10 of the lower ones were converged saddles that lead to the products, and those were at most 0.5 eV lower.", "As a test of the program alone, VASP made r²SCAN+rVV10 single points on the same structures for 1099 steps of smaller fragments without spin. Its barriers differed from our DFT code's by a mean 0.004 eV (0.6% of their mean size), and by at most 0.03."], "outcome": "On the lowest proposed path DFT couldn't converge this step's saddle, so the barrier is only an estimate, which may be too high or too low. The top is no stationary point: DFT relaxed it with its reacting coordinates held where PET-MAD's path was highest, and with springs on any other bond within the adsorbate that was about to part. ", "reaction_energy_eV": {"rev-vdW-DF2": 0.18, "r²SCAN+rVV10": 0.14, "optB88-vdW": 0.23, "RPBE": 0.07, "range": "0.16 eV, 103% of their mean size (0.09 eV without RPBE)", "signs": "agree"}, "in_rev-vdW-DF2": {"apart": {"Mo(CH2CHCH2)Cp(CO)2*": "Mo to 4 Mo; C to 1 Mo; C to 2 Mo (×3); C to 4 Mo; O to 2 Mo; O to 1 Mo", "O*": "O to 4 Mo", "Mo(CH2CHCH2)Cp(CO)*": "Mo to 7 Mo; C to 1 Mo (×6); H to 1 Mo (×2); C to 2 Mo (×2); O to 2 Mo", "CO2*": "O to 1 Mo (×2); C to 3 Mo"}, "at_the_top": {"bonds_to_the_slab_Å": {"Mo1–Mo(s)": [2.81, 2.84, 3.0, 3.39], "C2–Mo(s)": [2.26, 2.46], "C5–Mo(s)": [2.25], "C16–Mo(s)": [2.49], "C20–Mo(s)": [2.16, 2.51, 2.64], "O21–Mo(s)": [2.12], "C22–Mo(s)": [2.17, 2.25], "O23–Mo(s)": [2.18], "O24–Mo(s)": [2.02, 2.13]}, "own_bonds_Å": {"Mo1–C5": 2.57, "C2–C5": 1.53, "Mo1–C7": 2.25, "C5–C7": 1.45, "Mo1–C10": 2.44, "Mo1–C12": 2.43, "C10–C12": 1.42, "Mo1–C14": 2.36, "C12–C14": 1.43, "Mo1–C16": 2.25, "C14–C16": 1.46, "Mo1–C18": 2.35, "C10–C18": 1.41, "C16–C18": 1.44, "Mo1–C20": 2.04, "C20–O21": 1.28, "C22–O23": 1.26, "C22–O24": 1.68}, "bader_charge_e": -2.82, "bader_charges_e": {"Mo1": 1.01, "C2": -0.38, "C5": -0.27, "C7": -0.17, "C10": -0.07, "C12": -0.13, "C14": -0.23, "C16": -0.27, "C18": -0.1, "C20": 0.13, "O21": -1.12, "C22": 0.6, "O23": -1.16, "O24": -0.96}, "work_function_eV": {"clean": 4.27, "with_it": 3.93}, "d_band_centre_of_the_bonded_atoms_when_clean_eV": -0.15, "largest_move_of_a_slab_atom_Å": 0.26}}, "notes": ["Whatever has over nine atoms other than H is in a wider cell than the rest. Each energy is taken against its own cell's clean slab."], "doubts": ["Some of these results are doubtful; see the notes after them."], "notes_on_the_results": {"doubts": ["Mo(CH2CHCH2)Cp(CO)* has a ring that lies on the slab, and holds its Mo by only one carbon, so it's well on the way to splitting."]}, "run_times": ["a search for a fragment's poses with the learned potential PET-MAD (131 atoms): 2,423 s on 16 vCPUs (AMD EPYC).", "a search for a step's saddles with the learned potential PET-MAD, 2 runs (132 atoms): 3,168 to 10,508 s each on 16 vCPUs (Intel Xeon).", "rev-vdW-DF2 search for a saddle and its ends in our DFT code, with the learned potential PET-MAD choosing the steps, 3 runs (132 atoms): 2,645 to 11,332 s each on 16 vCPUs (AMD EPYC, Intel Xeon).", "rev-vdW-DF2 relaxation of a slab in our DFT code (108 atoms): 110 s on 16 vCPUs (AMD EPYC).", "rev-vdW-DF2 single point on a slab in our DFT code, with a search for lower electronic states, 3 runs (108 to 132 atoms): 54 to 799 s each on 16 vCPUs (AMD EPYC).", "r²SCAN+rVV10 single point on a slab in our DFT code, with a search for lower electronic states, 2 runs (108 to 132 atoms): 330 to 339 s each on 16 vCPUs (AMD EPYC, Intel Xeon).", "optB88-vdW single point on a slab in our DFT code, with a search for lower electronic states, 2 runs (108 to 132 atoms): 64 to 262 s each on 16 vCPUs (AMD EPYC, Intel Xeon).", "RPBE single point on a slab in our DFT code, with a search for lower electronic states, 2 runs (108 to 132 atoms): 70 to 216 s each on 16 vCPUs (AMD EPYC, Intel Xeon).", "searches for saddles and their ends with a learned potential, and not DFT (132 atoms): 10 s on one shared H100.", "rev-vdW-DF2 force constants of an adsorbate by finite differences in our DFT code, 4 runs (132 atoms): 2,546 to 4,818 s each on 16 vCPUs (AMD EPYC, Intel Xeon)."]}